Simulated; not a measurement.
{"formula": "Se2S", "space_group": "P2_1", "property": "relaxed structure and formation energy", "method": {"name": "r²SCAN+rVV10", "program": "dft", "known_error": "On crystals of molecules or chains in our tests, it missed measured formation enthalpies by 0.07 eV per atom and volumes by 3% on average. Its competing phases and elements may have used one too. Put on one zero, their energies agreed within 0.13 meV per atom in nine of ten, but about one magnetic run in fifty ended in another state."}, "notes": ["The hull is built from a list of measured and predicted phases of these elements, in the same method. Most of those were relaxed by a learned potential and then loosely by DFT, which in a few left the potential's cell as it was.", "A label such as Se1 counts that element's sites, in the structure's order.", "The formation energy is relative to trigonal Se and orthorhombic S₈.", "The gap in r²SCAN+rVV10 is typically 20 to 30% too narrow, by our tests."], "structure": {"cell": {"a": 4.089, "b": 8.247, "c": 4.764, "beta": 89.32}, "sites": [["Se", "2a", -0.0172, 0, 0.4269], ["Se", "2a", 0.3748, 0.6044, 0.2187], ["S", "2a", -0.0367, 0.197, 0.1092]], "relaxed_in": "r²SCAN+rVV10", "before_relaxation": {"source": "a calculated one from the Alexandria database", "space_group": "P2_1", "cell": {"a": 4.375, "b": 9.209, "c": 4.809, "beta": 90.77}, "sites": [["Se", "2a", 0.0309, 0, 0.4534], ["Se", "2a", 0.2947, 0.597, 0.198], ["S", "2a", 0.0303, 0.1763, 0.1329]]}}, "values": {"formation_energy_eV_per_atom": 0.041, "energy_above_hull_meV_per_atom": 41, "cohesive_energy_eV_per_atom": 2.79, "band_gap_eV": 1.63, "gap_is_direct": true, "least_direct_gap_eV": 1.63, "density_g_per_cm3": 3.93, "volume_Å3_per_atom": 26.77, "magnetic_order": "none", "dimensions_of_bonding": 1, "is_polar": true, "nearest_neighbours_Å": {"Se–S": 2.22}, "neighbours": {"Se1": "1 S at 2.22 Å and 1 Se at 2.38 Å (S–Se–Se 101°)", "Se2": "1 S at 2.23 Å and 1 Se at 2.38 Å (S–Se–Se 104°)", "S": "2 Se at 2.22 and 2.23 Å (105° apart)"}, "lowest_mixture_of_other_formulas": [{"formula": "Se", "share_of_atoms": 0.667}, {"formula": "S", "share_of_atoms": 0.333}], "energy_above_that_mixture_meV_per_atom": 41}, "notes_on_the_results": {"notes": ["DFT reaches this structure both by itself and after a learned potential has taken the relaxation's first steps. No distortion of lower symmetry was looked for, except any that an order of spins or orbitals brings, so the crystal may be unstable against one.", "The strongest bonds, judged by their lengths, form chains, and the shortest contact between those is Se–S at 3.20 Å.", "Another structure of this formula, one built by analogy with a form of TeSe₂, in space group C2, lies 6 meV per atom below the crystal. That structure has a formation energy of 0.036 eV per atom and 26.0 Å³ per atom, and is listed with 3 atoms in its primitive cell. On its own mesh of k-points, that structure's gap is 1.4 eV in r²SCAN+rVV10.", "No moments survive from a start with parallel spins.", "The band gap is direct, at a point near k = (0.5, 0, 0.37). Here k is in the reciprocal axes of the conventional cell."]}, "run_times": {"relaxation_and_ground_state": ["The learned potential PET-MAD, first guess at the structure, which DFT may not use (6 atoms): 14 s on 4 vCPUs (AMD EPYC).", "r²SCAN+rVV10 single point, 2 runs (6 atoms, 48 k-points, spin-polarised): 15 to 16 s each on 4 vCPUs (AMD EPYC).", "r²SCAN+rVV10 relaxation, 4 runs (6 atoms): from 19 s (40 k-points, 7 steps) to 24 s (48 k-points, 13 steps) on 4 vCPUs (AMD EPYC), summing to 87 s.", "r²SCAN+rVV10 relaxation (6 atoms, 240 k-points, 7 steps): 21 s on 16 vCPUs (AMD EPYC).", "r²SCAN+rVV10 single point with band energies, 3 runs (6 atoms, 60 k-points): from 12 s (bands at 33 k-points) to 26 s (bands at 126 k-points) on 4 vCPUs (AMD EPYC), summing to 50 s.", "Together these used 18 vCPU-minutes."]}}